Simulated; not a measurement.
{"formula": "CrZrF6", "space_group": "I4/mmm", "property": "band gap and magnetic moments under pressure", "method": {"name": "r²SCAN+U (U = 1 eV on Cr), from cells of slightly less and more volume with the shape and atoms relaxed, at 0 K", "program": "dft", "known_error": "In our tests of r²SCAN on nine mostly stiff crystals without moments, the gap's dE/d ln V was on average 1.0 eV from the measured one and its dE/dP 7 meV per GPa, though a soft crystal's error per GPa can be many times that, and those tests say nothing of a magnet's slopes."}, "notes": ["The remaining notes are on the crystal's structure and ground state.", "In our tests on five chlorides and bromides, the gap in r²SCAN with a U was up to 1.5 eV too narrow. We have tested no fluoride, whose gap may be several eV too narrow.", "r²SCAN+U can choose the wrong magnetic order, or give one to a crystal that really has none.", "With a U, an order of the d orbitals can distort a crystal far more than it really does."], "caution": "Some of these results are doubtful; see the notes after them.", "values": {"gap_slope_with_pressure_meV_per_GPa": -65.8, "gap_slope_with_log_volume_eV": 4.34, "least_direct_gap_slope_with_log_volume_eV": 3.97, "log_moment_slope_with_log_volume": 0.06, "hydrostatic_bulk_modulus_GPa": 65.9}, "structure": {"cell": {"a": 5.701, "c": 8.592}, "sites": [["Cr", "2a", 0, 0, 0], ["Zr", "2b", 0, 0, 0.5], ["F", "4e", 0, 0, 0.2689], ["F", "8h", 0.2484, 0.2484, 0]], "relaxed_in": "r²SCAN+U (U = 1 eV on Cr)", "starting_structure": "a calculated one from the Materials Project"}, "ground_state": {"method": "r²SCAN+U", "program": "dft", "energy_above_hull_meV_per_atom": 37, "band_gap_eV": 1.77, "magnetic_order": "antiferromagnetic"}, "notes_on_the_results": {"notes": ["With 2% less and more volume (steps of 0.02 in ln V), and the shape and atoms relaxed, in the same magnetic order, the pressure changes by +1.42 and −1.21 GPa, which is a bulk modulus of 65.9 GPa. Each 1% of volume changes a by 0.22% and c by 0.56%.", "The r²SCAN+U gap changes by −89 meV when squeezed and by +85 meV when stretched, so dE/d ln V is 4.34 eV and dE/dP is −65.8 meV per GPa.", "The least direct gap changes by −81 meV when squeezed and by +78 meV when stretched, so its dE/d ln V is 3.97 eV and its dE/dP is −60.3 meV per GPa.", "The integral of the spin density's size, which is 0.50 μB per atom, changes by −0.13% when squeezed and by +0.12% when stretched, so d ln m/d ln V is 0.06.", "Its elastic constants didn't settle whether the structure is mechanically stable, and these results are for it with its symmetry kept.", "The remaining notes are on the crystal's structure and ground state.", "The crystal's relaxation began in space group Fm-3m with 8 atoms in the primitive cell, and didn't keep that symmetry.", "The lowest calculated mixture of competing phases rests on the fitted energy of Cr, with which that metal's compounds are usually off by 0.1 eV for each of its atoms, and seldom by over 0.3. Alloys and other metal-rich compounds of Cr are left out in r²SCAN+U, and one of them might lower the mixture."]}, "run_times": {"this_property": ["r²SCAN+U relaxation in a fixed cell, 8 runs (16 atoms, 150 k-points, spin-polarised): from 17 s (2 steps) to 43 s (4 steps) on 16 vCPUs (AMD EPYC), summing to 3.7 min.", "r²SCAN+U single point with band energies, 3 runs (16 atoms, 150 k-points, spin-polarised): from 14 s (bands at 41 k-points) to 17 s (bands at 42 k-points) on 16 vCPUs (AMD EPYC), summing to 45 s.", "Together these used 71 vCPU-minutes."]}}